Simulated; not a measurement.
{"formula": "Sr2Cu6P5", "space_group": "I4/mmm", "property": "plasma frequency and Fermi velocity", "method": {"name": "r²SCAN", "program": "The DFT code and BoltzTraP2 26.3.1", "known_error": "In our tests on 28 metals, its plasma frequencies missed the measured ones by 13% in the median and were mostly too high, most of all in the magnets Fe and FeSn, at 1.7 and 2.6 times the measured."}, "notes": ["BoltzTraP2 interpolated the bands from 684 irreducible k-points. The sums over the Fermi surface are at 300 K, without spin–orbit coupling. The plasma frequency is Drude's, unscreened. All electrons are taken to have one mean free path λ, which isn't calculated. Correlations that make electrons heavier are left out."], "structure": {"cell": {"a": 4.093, "c": 24.529}, "sites": [["Sr", "4e", 0, 0, 0.1488], ["Cu", "4d", 0, 0.5, 0.25], ["Cu", "8g", 0, 0.5, 0.0519], ["P", "2a", 0, 0, 0], ["P", "4e", 0, 0, 0.3016], ["P", "4e", 0, 0, 0.3964]], "relaxed_in": "r²SCAN", "starting_structure": "a measured one from the Crystallography Open Database"}, "values": {"plasma_frequency_eV": 3.05, "rms_fermi_velocity_1e5_m_per_s": 5.48, "resistivity_times_mean_free_path_1e-16_ohm_m2": 30.6, "lowest_plasma_frequency_eV": 2.61, "highest_plasma_frequency_eV": 3.25, "resistivity_times_mean_free_path_along_best_axis_1e-16_ohm_m2": 27.3, "resistivity_times_mean_free_path_along_worst_axis_1e-16_ohm_m2": 40.3}, "ground_state": {"method": "r²SCAN", "program": "dft", "energy_above_hull_meV_per_atom": 13, "magnetic_order": "none"}, "notes_on_the_results": {"notes": ["The plasma frequency is 3.25 eV in the ab plane and 2.61 along c, with a root mean square of 3.05.", "The resistivity times λ is 27.3 × 10⁻¹⁶ Ω m² in the ab plane and 40.3 along c, with a harmonic mean of 30.6."]}, "run_times": {"this_property": ["r²SCAN single point with band energies (13 atoms, 256 k-points, bands at 51 k-points): 26 s on 4 vCPUs (AMD EPYC).", "r²SCAN single point with band energies, 6 runs (13 atoms, 256 k-points): from 12 s (bands at 106 k-points) to 43 s (bands at 684 k-points) on 16 vCPUs (AMD EPYC), summing to 2.2 min.", "BoltzTraP2, band interpolation and Boltzmann transport, 4 runs (13 atoms): from 3 s (6 bands, 51 irreducible k-points) to 6 s (7 bands, 684 irreducible k-points) on 4 vCPUs (Intel Xeon), summing to 17 s.", "Together these used 38 vCPU-minutes."]}}